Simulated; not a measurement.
{"formula": "LaAuSi3", "space_group": "P2/m", "property": "optical response and colour of a metal", "method": {"name": "r²SCAN", "program": "dft", "known_error": "In our tests on 21 metals, its reflectance near 633 nm missed the measured one by 4 percentage points in the median, but by 19 to 28 in copper, TiN and AuAl₂, and in an earlier test by 38 in VN."}, "notes": ["The spectrum is that of independent particles, without local fields or spin–orbit coupling. The free electrons' damping isn't calculated, but taken as 0.1 eV. The transitions between bands are smeared by 0.1 eV, and their lifetimes, which would smooth peaks and dips, are left out.", "A reflectance is a flat surface's at normal incidence, and the colour is that of its mirror reflection in daylight. They and ε are means over polarisations. The film is free-standing and has that mean ε, and the sunlight is AM1.5G. The sphere is far smaller than the wavelength, and a value for a range is a mean over photon energy.", "r²SCAN puts the filled d bands of Au too high, so any transitions from them begin too low, in a true metal by some tenths of an eV. r²SCAN misplaces the f levels of La, so the transitions from or to them are unreliable.", "The lowest plasmon is taken as the first energy at which ε₁ rises through zero with an ε₂ under 2, or under 5 if that zero is sharp. The strongest peak of energy loss can lie far higher. Over 8 eV ε₁ often grazes zero, so the plasmon can be many eV wide, and another zero could have counted. Its energy hasn't been tested against measurement."], "structure": {"cell": {"a": 4.355, "b": 4.185, "c": 11.19, "beta": 99.61}, "sites": [["La", "2m", 0.1807, 0, 0.3401], ["Au", "2n", 0.3294, 0.5, 0.779], ["Si", "2m", 0.4358, 0, 0.0981], ["Si", "2n", 0.1004, 0.5, 0.1045], ["Si", "2n", 0.2746, 0.5, 0.5519]], "relaxed_in": "r²SCAN", "starting_structure": "a calculated one from the Alexandria database"}, "values": {"unscreened_plasma_energy_of_free_electrons_eV": 2.74, "least_unscreened_plasma_energy_over_polarisations_eV": 1.8, "polarisation_of_plasmon_and_onset": "in the direction in which the crystal conducts best", "lowest_plasmon_eV": 14.73, "interband_onset_eV": null, "reflectance_percent": {"450 nm": 53, "550 nm": 53, "633 nm": 52, "650 nm": 53}, "permittivity_at_633_nm": {"ε1": 6.2, "ε2": 22}, "interband_ε2": {"0.5 eV": 60, "0.75 eV": 40, "1 eV": 29, "1.25 eV": 25, "1.5 eV": 21, "2 eV": 22, "3 eV": 18, "5 eV": 9.0}, "colour_CIELAB": {"L*": 78, "a*": 0, "b*": 0, "C*": 0}, "sunlight_absorbed_by_an_opaque_piece_percent": 45, "daylight_through_a_10_nm_film_percent": 21, "width_of_hyperbolic_range_eV": 0.0, "absorption_of_a_small_sphere_in_water_um2_per_um3": {"400 to 700 nm": 12, "700 to 1350 nm": 4.5}, "mean_interband_ε2_from_800_to_2500_nm": 33}, "ground_state": {"method": "r²SCAN", "program": "dft", "energy_above_hull_meV_per_atom": 96, "magnetic_order": "none"}, "notes_on_the_results": {"notes": ["The free electrons' plasma energy is 2.74 eV (3.4 along b, 2.8 along a and 1.8 perpendicular to the ab plane). The plasmon is given for light polarised in the direction in which the crystal conducts best. With the transitions between bands, the lowest plasmon lies at 14.73 eV, where that polarisation's ε₁ rises through zero and ε₂, with the free electrons' part, is 0.58.", "For light polarised in the direction in which the crystal conducts best, the ε₂ of the transitions between bands is already over 1 at 0.3 eV, the lowest energy that is looked at, so no onset is given. A clear window, in which it stays under 1 just above the plasmon, is looked for only where the plasmon lies under 5 eV.", "At 633 nm, by axis, ε is −0.73 + 22i along b, 5.4 + 23i at 4° from a and 14 + 21i nearly perpendicular to the ab plane. Depending on the polarisation, the reflectance runs from 50 to 55%, a contrast of 6 points by the unrounded values.", "The absorption of a small sphere of it in water has no strong, clear peak between 0.5 and 5 eV, but rises to 61 μm² per μm³ by 5 eV. The sphere's plasmon needs ε₁ near −3.5 and a small ε₂.", "From 0.3 eV, the lowest energy that is looked at, to 3.41 eV, ε₁ is negative for one polarisation and positive for another. But to count as hyperbolic it has to be larger in size than ε₂ in both, and no such range is 0.05 eV wide. Within that stretch it comes nearest at 0.52 eV, where ε is −40 + 80i along b and 18 + 27i at 9° from c."]}, "run_times": {"this_property": ["r²SCAN single point with independent-particle optics (10 atoms, 288 k-points, 144-point k-mesh for the optics, 125 bands, k·p interpolation between the k-points): 1.7 min on 4 vCPUs (Intel Xeon)."]}}